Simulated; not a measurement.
{"formula": "Tl2CuPSe4", "space_group": "I-4", "property": "band gap", "method": {"name": "HSE06, without phonons or spin–orbit coupling, but for the values that name the coupling", "program": "dft", "known_error": "In our tests on 80 compounds of Cu or Ag, HSE06 missed the measured gap by 0.35 eV on average, and was usually too narrow."}, "notes": ["HSE06's band edges were sought on its k-mesh, at points where the ground state's bands lie at or near their edges, and where its own levels pointed to a narrower gap. So a place that symmetry doesn't fix is usually taken from those bands, and is only rough.", "The change that spin–orbit coupling makes to the gap is from HSE06 made self-consistent with it.", "Coordinates of k are in the reciprocal axes of the conventional cell."], "values": {"band_gap_eV": 1.5, "gap_type": "indirect", "valence_top_at": "near k = (0, 0, 0.67)", "conduction_bottom_at": "zone-boundary point k = (0.5, 0.5, 0.5)", "least_direct_gap_eV": 1.71, "least_direct_gap_at": "zone-boundary point k = (0.5, 0.5, 0.5)", "band_gap_with_spin_orbit_eV": 1.4, "least_direct_gap_with_spin_orbit_eV": 1.6}, "structure": {"cell": {"a": 7.304, "c": 7.807}, "sites": [["Tl", "2a", 0, 0, 0], ["Tl", "2c", 0, 0.5, 0.25], ["Cu", "2b", 0, 0, 0.5], ["P", "2d", 0, 0.5, 0.75], ["Se", "8g", 0.1398, 0.2752, 0.6027]], "relaxed_in": "r²SCAN+rVV10", "starting_structure": "a calculated one from the Alexandria database"}, "ground_state": {"method": "r²SCAN+rVV10", "program": "dft", "energy_above_hull_meV_per_atom": 42, "band_gap_eV": 0.94, "band_gap_with_spin_orbit_eV": 0.86, "magnetic_order": "none"}, "run_times": {"this_property": ["HSE06 single point with band energies, 2 runs (8 atoms): 21 s (3×3×3 k-mesh, bands at 2 k-points) and 64 s (108 k-points, bands at 4 k-points) on 16 vCPUs (Intel Xeon).", "HSE06+SOC single point with band energies (8 atoms, 3×3×3 k-mesh, bands at 2 k-points): 3.0 min on 16 vCPUs (Intel Xeon).", "Together these used 71 vCPU-minutes."]}}